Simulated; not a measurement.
{"material": "BeAu on AlGaSb₂(001)", "family": "metallic compounds on III–V and II–VI semiconductors", "design": {"semiconductor": "AlGaSb2", "face": "(001)", "contact": "BeAu"}, "name": "BeAu on AlGaSb₂(001)", "semiconductor": "AlGaSb2", "semiconductor_face": "(001)", "contact": "BeAu", "contact_structure": "relaxed from COD 1510595", "contact_space_group": "P2_13", "spin": "none, so any magnetic order is left out", "terminating_element": null, "segregated_element": null, "method": "Periodic cells of alternating semiconductor and contact, each with two interfaces and its own orientation of the contact, which takes the strain. The learned potential PET-MAD chose each cell's endings and arrangement. Our DFT code then relaxed all but the semiconductor's middle in r²SCAN (PAW, 480 eV). A barrier joins r²SCAN's Fermi level to the bulk's HSE06 band edges through the electrostatic potential in that middle, with spin–orbit coupling in the valence edge. It and the interface energy are means of the cell's two interfaces. The interface energy is against the bulk semiconductor and the strained contact, whose strain energy is the learned potential's, at the chemical potentials given, which are in the middle of any range that is left free, and against the pure element for any added atoms. That with no reservoir has each cell at the potentials that favour it least, of those that the two crystals allow with the difference between the two mixed elements held as given. A relaxation has settled once its forces are under 0.12 eV/Å and the next step promises under 0.03 eV, or once they are under 0.35 eV/Å and two steps have gained under 0.03 eV.", "check_against_measurements": {"summary": "This method failed its comparison with measurements on such contacts. Against 47 published barriers of cleanly laid contacts on III–V crystals, nearly all pure metals and two on an antimony-covered face, it was 0.30 eV off (root mean square), and 0.19 eV too low on average. The difference between two contacts on one crystal was 0.22 eV off, which is worse than the 0.17 eV of predicting none, though the difference between two semiconductors under one metal did beat that. These compounds, the ordered alloys and interface energies are unchecked. So these values are this method's, and aren't known to be a real contact's.", "properties": {}}, "notes": ["every interface is clean and at 0 K; the search lets the outer 3 to 4 Å of each crystal mix, which for a reactive metal can take up most or all of the contact, as that may be only 11 Å thick", "the search is short and can miss the lowest arrangement, and the barriers have no image lowering or band bending", "the k-mesh is shifted to leave out the zone's centre, so states at a band's very edge aren't sampled; a negative barrier means that the Fermi level lies in the band, and its size is rough", "VASP supplied the band edges' small steps from the k-mesh to the true extrema, and the spin–orbit shift", "the two mixed elements' chemical potentials differ as the energies of formation of AlSb and GaSb do, or as nearly as the contact allows", "AlGaSb₂ is an ordered crystal, which stands for the alloy with equal parts", "a parent compound's calculated gap is 0.2 to 0.4 eV too narrow, so this crystal's is probably narrower than the real alloy's"], "caution": "Some of these results are doubtful; see the notes after them.", "electron_barrier_eV": 0.54, "hole_barrier_eV": 0.31, "hse06_band_gap_eV": 0.85, "interface_energy_J_per_m2": 0.7, "interface_energy_with_no_reservoir_J_per_m2": 0.88, "values_are": "means over the cells", "cells_without_a_result": 0, "barrier_standard_error_eV": 0.1, "barrier_standard_error_is": "from the 0.14 eV by which such a contact's cells usually scatter", "chemical_potentials_against_the_elements_eV": {"Al": -0.3, "Ga": -0.23, "Sb": -0.23, "Be": -0.13, "Au": -0.13}, "cells": [{"contact_face": "(100)", "contact_strains_percent": [4.0, 4.0], "area_angstrom2": 95.0, "formula": "Al26Au53Be47Ga20Sb40", "electron_barrier_eV": 0.6, "hole_barrier_eV": 0.25, "interface_energy_J_per_m2": 0.69, "rough_electron_barriers_at_the_semiconductors_upper_and_lower_faces_from_the_field_in_its_middle_eV": [0.46, 0.74], "k_mesh": [4, 4, 1], "largest_force_eV_per_angstrom": 0.097, "relaxation_settled": true, "thickest_mixed_layer_angstrom": 1.4, "contact_atoms": 100, "contact_atoms_over_3.6_angstrom_from_the_semiconductors": 63, "structure_from_the_learned_potential": {"lattice_angstrom": [[4.358, 8.716, 0.0], [-8.716, 4.358, 0.0], [-3.201, -2.322, 40.409]], "species": ["Au", "Au", "Be", "Be", "Au", "Be", "Be", "Au", "Be", "Au", "Be", "Au", "Au", "Be", "Au", "Be", "Be", "Au", "Be", "Be", "Be", "Au", "Au", "Au", "Be", "Be", "Au", "Au", "Au", "Au", "Al", "Al", "Al", "Al", "Al", "Sb", "Sb", "Sb", "Sb", "Sb", "Ga", "Ga", "Ga", "Ga", "Ga", "Sb", "Sb", "Sb", "Sb", "Sb", "Al", "Al", "Al", "Al", "Al", "Sb", "Sb", "Sb", "Sb", "Sb", "Ga", "Ga", "Ga", "Ga", "Ga", "Sb", "Sb", "Sb", "Sb", "Sb", "Al", "Al", "Al", "Al", "Al", "Sb", "Sb", "Sb", "Sb", "Sb", "Ga", "Ga", "Ga", "Ga", "Ga", "Sb", "Sb", "Sb", "Sb", "Sb", "Al", "Al", "Al", "Al", "Al", "Sb", "Sb", "Sb", "Sb", "Sb", "Ga", "Ga", "Ga", "Ga", "Ga", "Sb", "Sb", "Sb", "Sb", "Sb", "Au", "Al", "Al", "Au", "Al", "Al", "Al", "Al", "Au", "Au", "Au", "Be", "Au", "Au", "Au", "Be", "Au", "Be", "Be", "Be", "Au", "Au", "Be", "Be", "Au", "Be", "Au", "Be", "Au", "Au", "Au", "Au", "Be", "Be", "Be", "Be", "Be", "Be", "Be", "Be", "Au", "Au", "Au", "Au", "Au", "Au", "Au", "Au", "Be", "Be", "Be", "Be", "Be", "Be", "Be", "Be", "Au", "Au", "Au", "Au", "Au", "Au", "Au", "Au", "Be", "Be", "Be", "Be", "Be", "Be", "Be", "Be", "Au", "Au", "Au", "Au"], "cartesian_positions_angstrom": [[-6.444, 4.101, -15.149], [0.04, 6.351, -15.132], [2.744, 6.028, -15.104], [-1.65, 8.241, -15.062], [-2.1, 1.938, -15.012], [0.636, 1.588, -15.068], [-3.787, 3.812, -15.018], [-4.302, 8.51, -14.954], [-5.232, 6.095, -14.552], [1.54, 3.854, -14.503], [-0.858, 3.965, -14.385], [3.834, 8.211, -14.285], [-2.808, 6.064, -14.316], [1.052, 8.541, -14.328], [-0.673, 10.436, -14.253], [-3.133, 10.607, -14.197], [-3.125, 2.685, -12.93], [1.773, 6.842, -12.885], [-0.697, 6.763, -12.883], [-7.253, 4.505, -12.857], [-4.187, 7.183, -12.728], [0.066, 2.128, -12.687], [-4.818, 4.61, -12.638], [-2.263, 8.563, -12.545], [2.642, 9.274, -12.622], [0.587, 4.77, -12.521], [-1.729, 4.496, -12.098], [-3.866, 11.11, -11.982], [-5.735, 8.78, -12.061], [0.496, 9.215, -11.856], [-1.403, 11.123, -11.641], [-6.342, 6.44, -11.298], [-2.177, 6.651, -10.777], [-2.128, 2.365, -10.672], [2.15, 6.337, -10.472], [0.186, 2.164, -9.342], [-4.413, 6.506, -9.303], [-0.043, 10.897, -9.237], [-4.248, 10.91, -9.227], [-0.088, 6.551, -9.098], [-4.362, 4.396, -7.702], [-4.359, 8.684, -7.74], [0.008, 0.03, -7.729], [0.003, 4.291, -7.699], [-0.008, 8.756, -7.652], [-6.537, 4.358, -6.152], [2.179, 4.358, -6.152], [2.179, 8.716, -6.152], [-2.179, 4.358, -6.152], [-2.179, 8.716, -6.152], [-2.179, 10.896, -4.608], [-6.537, 6.537, -4.608], [2.179, 6.537, -4.608], [-2.179, 2.179, -4.608], [-2.179, 6.537, -4.608], [-4.358, 2.179, -3.064], [-4.358, 6.537, -3.064], [-4.358, 10.896, -3.064], [0.0, 2.179, -3.064], [0.0, 6.537, -3.064], [-4.358, 4.358, -1.532], [-4.358, 8.716, -1.532], [0.0, 0.0, -1.532], [0.0, 4.358, -1.532], [0.0, 8.716, -1.532], [-6.537, 4.358, 0.0], [2.179, 4.358, 0.0], [2.179, 8.716, 0.0], [-2.179, 4.358, 0.0], [-2.179, 8.716, 0.0], [-2.179, 10.896, 1.544], [-6.537, 6.537, 1.544], [2.179, 6.537, 1.544], [-2.179, 2.179, 1.544], [-2.179, 6.537, 1.544], [-4.358, 2.179, 3.088], [-4.358, 6.537, 3.088], [-4.358, 10.896, 3.088], [0.0, 2.179, 3.088], [0.0, 6.537, 3.088], [-4.358, 4.358, 4.62], [-4.358, 8.716, 4.62], [0.0, 0.0, 4.62], [0.0, 4.358, 4.62], [0.0, 8.716, 4.62], [-6.537, 4.358, 6.152], [2.179, 4.358, 6.152], [2.179, 8.716, 6.152], [-2.179, 4.358, 6.152], [-2.179, 8.716, 6.152], [-2.158, 10.895, 7.7], [-6.517, 6.538, 7.706], [2.122, 6.54, 7.678], [-2.164, 2.175, 7.667], [-2.216, 6.538, 7.699], [-4.394, 10.884, 9.156], [-0.002, 2.199, 9.216], [0.055, 10.849, 9.238], [-0.05, 6.498, 9.256], [-4.359, 6.439, 9.308], [-8.635, 4.351, 10.685], [-4.331, 8.696, 10.712], [0.016, 8.641, 10.818], [-0.142, 4.332, 10.82], [-4.276, 4.233, 10.885], [-2.206, 9.556, 12.05], [2.126, 4.446, 12.173], [2.311, 8.815, 12.264], [-6.537, 4.246, 12.347], [-2.199, 4.261, 12.604], [-0.603, 7.638, 13.416], [-6.158, 6.526, 13.661], [1.778, 6.64, 13.879], [-3.585, 6.288, 14.237], [-2.502, 1.997, 14.263], [-2.744, 8.834, 14.558], [-0.833, 5.593, 14.851], [-2.87, 12.087, 14.842], [1.493, 4.266, 14.964], [-0.57, 10.696, 14.917], [3.334, 8.545, 14.926], [-4.962, 7.862, 15.278], [-4.751, 10.247, 15.521], [-7.435, 5.958, 16.001], [-2.893, 4.11, 16.119], [1.557, 8.22, 16.382], [-0.938, 8.116, 16.299], [-4.551, 5.82, 16.4], [-0.241, 3.61, 16.418], [-2.275, 10.222, 16.608], [-1.561, 1.666, 17.009], [-5.82, 3.8, 17.056], [-4.162, 12.787, 17.063], [-1.975, 6.092, 17.173], [0.772, 5.987, 17.179], [-6.182, 8.508, 17.176], [-3.701, 8.096, 17.235], [0.341, 10.634, 17.099], [-1.246, 4.134, 18.571], [0.89, 8.591, 18.564], [-5.697, 6.33, 18.48], [-3.596, 10.761, 18.452], [-3.927, 4.431, 18.508], [-1.743, 8.725, 18.572], [0.399, 2.205, 18.51], [2.573, 6.622, 18.634], [-2.479, 2.006, 19.304], [-0.269, 6.326, 19.374], [-6.847, 4.183, 19.296], [-4.71, 8.515, 19.402], [-2.81, 6.511, 19.417], [-0.72, 10.923, 19.321], [1.555, 4.358, 19.38], [3.703, 8.756, 19.321], [-3.139, 3.946, 20.76], [-0.924, 8.331, 20.786], [-7.474, 6.141, 20.77], [-5.269, 10.52, 20.819], [-4.806, 5.856, 20.81], [-2.624, 10.215, 20.803], [-0.394, 3.676, 20.844], [1.765, 8.045, 20.859], [-1.922, 6.137, 21.626], [0.207, 10.475, 21.574], [-6.302, 8.3, 21.632], [-4.086, 12.644, 21.552], [-5.962, 3.734, 21.593], [-3.786, 8.095, 21.611], [-1.608, 1.565, 21.585], [0.598, 5.903, 21.641], [-1.327, 4.154, 23.029], [0.854, 8.492, 23.08], [-5.7, 6.31, 23.058], [-3.453, 10.656, 23.065], [-4.023, 4.434, 23.041], [-1.79, 8.779, 23.071], [0.378, 2.233, 23.091], [2.522, 6.585, 23.06], [-2.569, 2.083, 23.728], [-0.327, 6.36, 23.875], [-6.857, 4.239, 23.816], [-4.667, 8.501, 23.87], [-2.847, 6.593, 23.845], [-0.664, 10.909, 23.876], [1.524, 4.326, 23.901], [3.741, 8.732, 23.773]]}, "structure_relaxed_in_r2scan": {"lattice_angstrom": [[4.358, 8.716, 0.0], [-8.716, 4.358, 0.0], [-3.164, -2.298, 40.353]], "species": ["Au", "Au", "Be", "Be", "Au", "Be", "Be", "Au", "Be", "Au", "Be", "Au", "Au", "Be", "Au", "Be", "Be", "Au", "Be", "Be", "Be", "Au", "Au", "Au", "Be", "Be", "Au", "Au", "Au", "Au", "Al", "Al", "Al", "Al", "Al", "Sb", "Sb", "Sb", "Sb", "Sb", "Ga", "Ga", "Ga", "Ga", "Ga", "Sb", "Sb", "Sb", "Sb", "Sb", "Al", "Al", "Al", "Al", "Al", "Sb", "Sb", "Sb", "Sb", "Sb", "Ga", "Ga", "Ga", "Ga", "Ga", "Sb", "Sb", "Sb", "Sb", "Sb", "Al", "Al", "Al", "Al", "Al", "Sb", "Sb", "Sb", "Sb", "Sb", "Ga", "Ga", "Ga", "Ga", "Ga", "Sb", "Sb", "Sb", "Sb", "Sb", "Al", "Al", "Al", "Al", "Al", "Sb", "Sb", "Sb", "Sb", "Sb", "Ga", "Ga", "Ga", "Ga", "Ga", "Sb", "Sb", "Sb", "Sb", "Sb", "Au", "Al", "Al", "Au", "Al", "Al", "Al", "Al", "Au", "Au", "Au", "Be", "Au", "Au", "Au", "Be", "Au", "Be", "Be", "Be", "Au", "Au", "Be", "Be", "Au", "Be", "Au", "Be", "Au", "Au", "Au", "Au", "Be", "Be", "Be", "Be", "Be", "Be", "Be", "Be", "Au", "Au", "Au", "Au", "Au", "Au", "Au", "Au", "Be", "Be", "Be", "Be", "Be", "Be", "Be", "Be", "Au", "Au", "Au", "Au", "Au", "Au", "Au", "Au", "Be", "Be", "Be", "Be", "Be", "Be", "Be", "Be", "Au", "Au", "Au", "Au"], "cartesian_positions_angstrom": [[-6.474, 4.087, -15.13], [0.013, 6.31, -15.1], [2.73, 5.993, -15.071], [-1.68, 8.228, -15.068], [-2.144, 1.915, -14.998], [0.607, 1.556, -15.061], [-3.844, 3.806, -14.996], [-4.298, 8.514, -14.921], [-5.168, 6.053, -14.63], [1.54, 3.825, -14.493], [-0.848, 3.92, -14.42], [3.838, 8.167, -14.258], [-2.799, 6.057, -14.344], [1.004, 8.52, -14.325], [-0.71, 10.439, -14.266], [-3.125, 10.606, -14.167], [-3.126, 2.742, -12.952], [1.753, 6.843, -12.88], [-0.698, 6.784, -12.862], [-7.246, 4.518, -12.823], [-4.241, 7.151, -12.752], [0.036, 2.108, -12.712], [-4.833, 4.67, -12.657], [-2.325, 8.541, -12.564], [2.593, 9.289, -12.67], [0.567, 4.782, -12.522], [-1.73, 4.506, -12.109], [-3.844, 11.126, -11.943], [-5.748, 8.783, -12.082], [0.451, 9.216, -11.93], [-1.364, 11.16, -11.642], [-6.367, 6.446, -11.253], [-2.133, 6.674, -10.79], [-2.103, 2.293, -10.735], [2.168, 6.323, -10.472], [0.183, 2.169, -9.312], [-4.381, 6.522, -9.309], [-0.005, 10.91, -9.247], [-4.25, 10.927, -9.197], [-0.06, 6.538, -9.073], [-4.361, 4.406, -7.699], [-4.353, 8.683, -7.726], [0.009, 0.048, -7.699], [0.004, 4.289, -7.67], [-0.002, 8.765, -7.656], [-6.537, 4.358, -6.152], [2.179, 4.358, -6.152], [2.179, 8.716, -6.152], [-2.179, 4.358, -6.152], [-2.179, 8.716, -6.152], [-2.179, 10.896, -4.608], [-6.537, 6.537, -4.608], [2.179, 6.537, -4.608], [-2.179, 2.179, -4.608], [-2.179, 6.537, -4.608], [-4.358, 2.179, -3.064], [-4.358, 6.537, -3.064], [-4.358, 10.896, -3.064], [0.0, 2.179, -3.064], [0.0, 6.537, -3.064], [-4.358, 4.358, -1.532], [-4.358, 8.716, -1.532], [0.0, 0.0, -1.532], [0.0, 4.358, -1.532], [0.0, 8.716, -1.532], [-6.537, 4.358, 0.0], [2.179, 4.358, 0.0], [2.179, 8.716, 0.0], [-2.179, 4.358, 0.0], [-2.179, 8.716, 0.0], [-2.179, 10.896, 1.544], [-6.537, 6.537, 1.544], [2.179, 6.537, 1.544], [-2.179, 2.179, 1.544], [-2.179, 6.537, 1.544], [-4.358, 2.179, 3.088], [-4.358, 6.537, 3.088], [-4.358, 10.896, 3.088], [0.0, 2.179, 3.088], [0.0, 6.537, 3.088], [-4.358, 4.358, 4.62], [-4.358, 8.716, 4.62], [0.0, 0.0, 4.62], [0.0, 4.358, 4.62], [0.0, 8.716, 4.62], [-6.537, 4.358, 6.152], [2.179, 4.358, 6.152], [2.179, 8.716, 6.152], [-2.179, 4.358, 6.152], [-2.179, 8.716, 6.152], [-2.17, 10.898, 7.695], [-6.526, 6.537, 7.721], [2.126, 6.538, 7.69], [-2.159, 2.175, 7.679], [-2.224, 6.536, 7.706], [-4.389, 10.879, 9.184], [-0.008, 2.189, 9.251], [0.039, 10.879, 9.229], [-0.057, 6.496, 9.26], [-4.366, 6.432, 9.319], [-8.669, 4.329, 10.718], [-4.316, 8.681, 10.718], [-0.025, 8.685, 10.757], [-0.165, 4.342, 10.835], [-4.307, 4.24, 10.919], [-2.215, 9.506, 12.07], [2.122, 4.5, 12.15], [2.237, 8.857, 12.287], [-6.573, 4.291, 12.389], [-2.196, 4.245, 12.645], [-0.443, 7.714, 13.461], [-6.204, 6.6, 13.607], [1.889, 6.642, 13.912], [-3.702, 6.228, 14.299], [-2.471, 2.009, 14.318], [-2.741, 8.716, 14.558], [-0.828, 5.644, 14.848], [-2.876, 12.043, 14.843], [1.475, 4.311, 14.992], [-0.558, 10.705, 14.924], [3.372, 8.541, 14.996], [-5.058, 7.777, 15.344], [-4.69, 10.204, 15.432], [-7.4, 6.028, 16.004], [-2.892, 4.099, 16.16], [1.544, 8.211, 16.38], [-0.927, 8.143, 16.326], [-4.472, 5.807, 16.54], [-0.24, 3.626, 16.426], [-2.271, 10.2, 16.606], [-1.562, 1.666, 17.006], [-5.858, 3.815, 17.052], [-4.044, 12.859, 17.08], [-1.96, 6.105, 17.132], [0.742, 6.002, 17.198], [-6.147, 8.602, 17.192], [-3.714, 8.099, 17.213], [0.361, 10.617, 17.083], [-1.237, 4.108, 18.574], [0.916, 8.572, 18.576], [-5.705, 6.326, 18.497], [-3.61, 10.725, 18.454], [-3.945, 4.416, 18.521], [-1.806, 8.765, 18.596], [0.429, 2.172, 18.478], [2.558, 6.594, 18.67], [-2.493, 2.008, 19.292], [-0.32, 6.307, 19.365], [-6.857, 4.187, 19.298], [-4.715, 8.566, 19.377], [-2.804, 6.499, 19.379], [-0.705, 10.912, 19.274], [1.554, 4.353, 19.367], [3.736, 8.75, 19.293], [-3.124, 3.94, 20.758], [-0.92, 8.329, 20.764], [-7.483, 6.163, 20.78], [-5.259, 10.538, 20.839], [-4.793, 5.852, 20.787], [-2.603, 10.229, 20.799], [-0.405, 3.665, 20.845], [1.808, 8.04, 20.87], [-1.906, 6.145, 21.593], [0.224, 10.47, 21.526], [-6.278, 8.312, 21.606], [-4.048, 12.665, 21.524], [-5.958, 3.718, 21.539], [-3.776, 8.096, 21.573], [-1.617, 1.549, 21.562], [0.586, 5.896, 21.596], [-1.324, 4.138, 23.028], [0.843, 8.478, 23.061], [-5.687, 6.298, 23.015], [-3.426, 10.653, 23.046], [-4.028, 4.437, 23.02], [-1.783, 8.767, 23.042], [0.373, 2.244, 23.1], [2.486, 6.571, 23.054], [-2.589, 2.083, 23.692], [-0.327, 6.36, 23.85], [-6.862, 4.269, 23.753], [-4.681, 8.505, 23.813], [-2.838, 6.587, 23.797], [-0.657, 10.898, 23.818], [1.543, 4.33, 23.856], [3.746, 8.725, 23.725]]}}, {"contact_face": "(100)", "contact_strains_percent": [4.0, 4.0], "area_angstrom2": 95.0, "formula": "Al27Au52Be48Ga20Sb40", "electron_barrier_eV": 0.48, "hole_barrier_eV": 0.37, "interface_energy_J_per_m2": 0.7, "k_mesh": [4, 4, 1], "largest_force_eV_per_angstrom": 0.057, "relaxation_settled": true, "thickest_mixed_layer_angstrom": 0.3, "contact_atoms": 100, "contact_atoms_over_3.6_angstrom_from_the_semiconductors": 64, "structure_from_the_learned_potential": {"lattice_angstrom": [[4.358, 8.716, 0.0], [-8.716, 4.358, 0.0], [1.847, -0.875, 40.534]], "species": ["Be", "Au", "Au", "Be", "Au", "Be", "Be", "Au", "Be", "Be", "Au", "Be", "Au", "Au", "Be", "Au", "Be", "Be", "Be", "Be", "Au", "Be", "Au", "Au", "Au", "Be", "Au", "Be", "Au", "Au", "Al", "Au", "Al", "Al", "Al", "Al", "Al", "Sb", "Sb", "Sb", "Sb", "Sb", "Ga", "Ga", "Ga", "Ga", "Ga", "Sb", "Sb", "Sb", "Sb", "Sb", "Al", "Al", "Al", "Al", "Al", "Sb", "Sb", "Sb", "Sb", "Sb", "Ga", "Ga", "Ga", "Ga", "Ga", "Sb", "Sb", "Sb", "Sb", "Sb", "Al", "Al", "Al", "Al", "Al", "Sb", "Sb", "Sb", "Sb", "Sb", "Ga", "Ga", "Ga", "Ga", "Ga", "Sb", "Sb", "Sb", "Sb", "Sb", "Al", "Al", "Al", "Al", "Al", "Sb", "Sb", "Sb", "Sb", "Sb", "Ga", "Ga", "Ga", "Ga", "Ga", "Sb", "Sb", "Sb", "Sb", "Sb", "Al", "Al", "Al", "Al", "Au", "Au", "Al", "Al", "Au", "Au", "Be", "Au", "Au", "Au", "Au", "Be", "Be", "Be", "Be", "Au", "Be", "Be", "Au", "Be", "Au", "Be", "Au", "Au", "Au", "Au", "Au", "Be", "Be", "Be", "Be", "Be", "Be", "Be", "Be", "Au", "Au", "Au", "Au", "Au", "Au", "Au", "Au", "Be", "Be", "Be", "Be", "Be", "Be", "Be", "Be", "Au", "Au", "Au", "Au", "Au", "Au", "Au", "Au", "Be", "Be", "Be", "Be", "Be", "Be", "Be", "Be", "Au", "Au", "Au", "Au"], "cartesian_positions_angstrom": [[-4.148, 8.864, -15.34], [-0.144, 4.059, -15.358], [1.961, 8.33, -15.296], [-2.028, 2.329, -15.31], [-2.336, 10.531, -15.26], [-6.413, 4.472, -15.23], [0.104, 6.707, -15.233], [-4.547, 6.16, -15.109], [-6.407, 7.738, -14.968], [-4.329, 11.826, -14.591], [-0.009, 1.129, -14.663], [-2.219, 5.238, -14.537], [-4.204, 3.174, -14.538], [-2.164, 7.662, -14.397], [-0.049, 9.436, -14.393], [2.527, 5.6, -14.329], [-3.609, 9.921, -13.298], [-4.951, 7.985, -13.306], [-0.738, 3.136, -13.221], [1.357, 7.54, -13.067], [-0.292, 5.741, -12.958], [-4.836, 4.847, -12.935], [-6.625, 6.286, -12.984], [-2.418, 1.312, -12.871], [-6.78, 3.433, -12.801], [1.41, 4.156, -12.775], [-2.71, 4.296, -12.213], [-4.534, 2.49, -12.206], [3.568, 7.216, -12.153], [-0.561, 8.671, -12.1], [0.046, 0.894, -11.892], [-3.445, 8.368, -11.578], [-1.952, 6.376, -10.995], [1.849, 5.806, -10.941], [-2.214, 10.531, -10.862], [-6.327, 7.452, -10.779], [-2.154, 2.459, -10.609], [-4.424, 10.838, -9.318], [-4.263, 6.621, -9.307], [0.145, 2.151, -9.261], [-0.048, 10.903, -9.206], [-0.003, 6.53, -9.177], [-4.371, 4.391, -7.719], [-4.357, 8.717, -7.688], [0.001, -0.056, -7.732], [-0.005, 4.364, -7.667], [0.006, 8.718, -7.665], [-6.537, 4.358, -6.152], [2.179, 4.358, -6.152], [2.179, 8.716, -6.152], [-2.179, 4.358, -6.152], [-2.179, 8.716, -6.152], [-2.179, 10.896, -4.608], [-6.537, 6.537, -4.608], [2.179, 6.537, -4.608], [-2.179, 2.179, -4.608], [-2.179, 6.537, -4.608], [-4.358, 2.179, -3.064], [-4.358, 6.537, -3.064], [-4.358, 10.896, -3.064], [0.0, 2.179, -3.064], [0.0, 6.537, -3.064], [-4.358, 4.358, -1.532], [-4.358, 8.716, -1.532], [0.0, 0.0, -1.532], [0.0, 4.358, -1.532], [0.0, 8.716, -1.532], [-6.537, 4.358, 0.0], [2.179, 4.358, 0.0], [2.179, 8.716, 0.0], [-2.179, 4.358, 0.0], [-2.179, 8.716, 0.0], [-2.179, 10.896, 1.544], [-6.537, 6.537, 1.544], [2.179, 6.537, 1.544], [-2.179, 2.179, 1.544], [-2.179, 6.537, 1.544], [-4.358, 2.179, 3.088], [-4.358, 6.537, 3.088], [-4.358, 10.896, 3.088], [0.0, 2.179, 3.088], [0.0, 6.537, 3.088], [-4.358, 4.358, 4.62], [-4.358, 8.716, 4.62], [0.0, 0.0, 4.62], [0.0, 4.358, 4.62], [0.0, 8.716, 4.62], [-6.537, 4.358, 6.152], [2.179, 4.358, 6.152], [2.179, 8.716, 6.152], [-2.179, 4.358, 6.152], [-2.179, 8.716, 6.152], [-2.152, 10.905, 7.694], [-6.554, 6.525, 7.696], [2.176, 6.548, 7.68], [-2.196, 2.175, 7.714], [-2.199, 6.533, 7.652], [-0.039, 6.603, 9.184], [-4.342, 6.429, 9.203], [-4.348, 10.904, 9.204], [-0.01, 2.189, 9.27], [-0.006, 10.871, 9.313], [-4.3, 8.646, 10.61], [-0.019, 4.462, 10.7], [-4.352, 13.054, 10.821], [-0.066, 8.676, 10.863], [-4.3, 4.319, 10.892], [-6.457, 8.815, 12.072], [-2.328, 8.685, 12.344], [2.125, 8.652, 12.372], [-6.526, 4.459, 12.416], [-2.002, 4.288, 12.466], [-7.108, 6.827, 13.665], [-2.927, 6.524, 13.769], [-5.542, 10.651, 13.799], [-2.622, 1.43, 14.622], [-0.73, 3.088, 14.648], [-3.27, 9.728, 14.699], [-0.385, 5.667, 14.722], [-6.328, 3.196, 14.788], [1.263, 7.55, 14.841], [-5.079, 5.654, 14.833], [-4.955, 8.017, 14.902], [-0.537, 9.875, 15.891], [-4.792, 11.94, 16.053], [-2.525, 5.42, 16.157], [-7.042, 7.598, 16.165], [-0.215, 1.444, 16.252], [-2.389, 8.162, 16.352], [1.926, 5.879, 16.373], [-4.465, 3.868, 16.39], [-6.838, 4.682, 16.978], [1.619, 8.704, 17.009], [-2.741, 10.75, 17.012], [-2.474, 2.578, 17.014], [-0.518, 4.249, 17.041], [-4.702, 9.088, 17.095], [-4.954, 6.55, 17.093], [-0.345, 7.058, 17.144], [-2.942, 7.149, 18.482], [1.409, 4.97, 18.484], [-5.074, 2.752, 18.43], [-0.729, 0.59, 18.425], [-3.133, 4.489, 18.471], [-7.539, 6.602, 18.488], [-0.989, 8.947, 18.442], [-5.348, 11.028, 18.488], [-0.724, 5.984, 19.308], [-5.097, 8.117, 19.294], [-2.894, 1.603, 19.259], [-7.263, 3.784, 19.244], [-5.305, 5.578, 19.283], [-0.934, 3.425, 19.325], [-3.101, 9.986, 19.302], [1.276, 7.815, 19.329], [-2.71, 5.343, 20.717], [-7.07, 7.511, 20.716], [-0.524, 9.694, 20.722], [-4.876, 11.879, 20.71], [-4.595, 3.638, 20.743], [-0.248, 1.456, 20.727], [-2.408, 8.013, 20.779], [1.92, 5.842, 20.755], [-4.845, 6.525, 21.486], [-0.516, 4.333, 21.553], [-2.657, 10.893, 21.511], [1.654, 8.675, 21.575], [-2.48, 2.497, 21.553], [-6.832, 4.674, 21.534], [-0.302, 6.856, 21.584], [-4.656, 9.031, 21.515], [-2.873, 7.125, 23.018], [1.472, 4.984, 22.983], [-5.036, 2.783, 22.999], [-0.703, 0.602, 22.968], [-3.146, 4.459, 23.017], [-7.561, 6.654, 22.968], [-0.978, 8.804, 23.011], [-5.381, 10.983, 22.988], [-0.778, 5.961, 23.888], [-5.104, 8.257, 23.735], [-2.938, 1.548, 23.75], [-7.331, 3.721, 23.685], [-5.258, 5.624, 23.737], [-0.958, 3.48, 23.812], [-3.108, 9.994, 23.743], [1.234, 7.787, 23.85]]}, "structure_relaxed_in_r2scan": {"lattice_angstrom": [[4.358, 8.716, 0.0], [-8.716, 4.358, 0.0], [1.916, -0.878, 40.463]], "species": ["Be", "Au", "Au", "Be", "Au", "Be", "Be", "Au", "Be", "Be", "Au", "Be", "Au", "Au", "Be", "Au", "Be", "Be", "Be", "Be", "Au", "Be", "Au", "Au", "Au", "Be", "Au", "Be", "Au", "Au", "Al", "Au", "Al", "Al", "Al", "Al", "Al", "Sb", "Sb", "Sb", "Sb", "Sb", "Ga", "Ga", "Ga", "Ga", "Ga", "Sb", "Sb", "Sb", "Sb", "Sb", "Al", "Al", "Al", "Al", "Al", "Sb", "Sb", "Sb", "Sb", "Sb", "Ga", "Ga", "Ga", "Ga", "Ga", "Sb", "Sb", "Sb", "Sb", "Sb", "Al", "Al", "Al", "Al", "Al", "Sb", "Sb", "Sb", "Sb", "Sb", "Ga", "Ga", "Ga", "Ga", "Ga", "Sb", "Sb", "Sb", "Sb", "Sb", "Al", "Al", "Al", "Al", "Al", "Sb", "Sb", "Sb", "Sb", "Sb", "Ga", "Ga", "Ga", "Ga", "Ga", "Sb", "Sb", "Sb", "Sb", "Sb", "Al", "Al", "Al", "Al", "Au", "Au", "Al", "Al", "Au", "Au", "Be", "Au", "Au", "Au", "Au", "Be", "Be", "Be", "Be", "Au", "Be", "Be", "Au", "Be", "Au", "Be", "Au", "Au", "Au", "Au", "Au", "Be", "Be", "Be", "Be", "Be", "Be", "Be", "Be", "Au", "Au", "Au", "Au", "Au", "Au", "Au", "Au", "Be", "Be", "Be", "Be", "Be", "Be", "Be", "Be", "Au", "Au", "Au", "Au", "Au", "Au", "Au", "Au", "Be", "Be", "Be", "Be", "Be", "Be", "Be", "Be", "Au", "Au", "Au", "Au"], "cartesian_positions_angstrom": [[-4.144, 8.834, -15.322], [-0.166, 4.045, -15.246], [1.935, 8.336, -15.271], [-2.01, 2.269, -15.323], [-2.382, 10.516, -15.219], [-6.41, 4.441, -15.163], [0.106, 6.736, -15.206], [-4.55, 6.166, -15.076], [-6.354, 7.787, -15.015], [-4.372, 11.805, -14.572], [-0.042, 1.065, -14.636], [-2.208, 5.299, -14.608], [-4.216, 3.085, -14.584], [-2.18, 7.683, -14.403], [-0.1, 9.328, -14.362], [2.557, 5.601, -14.256], [-3.71, 9.934, -13.29], [-4.963, 7.96, -13.306], [-0.854, 3.069, -13.222], [1.318, 7.563, -13.069], [-0.308, 5.787, -12.921], [-4.866, 4.79, -13.004], [-6.652, 6.278, -13.054], [-2.475, 1.254, -12.823], [-6.812, 3.434, -12.771], [1.323, 4.12, -12.856], [-2.725, 4.328, -12.24], [-4.596, 2.423, -12.332], [3.535, 7.254, -12.11], [-0.639, 8.658, -12.065], [0.061, 0.91, -11.844], [-3.494, 8.353, -11.592], [-1.966, 6.397, -10.935], [1.756, 5.798, -11.025], [-2.178, 10.493, -10.845], [-6.203, 7.53, -10.894], [-2.144, 2.46, -10.622], [-4.418, 10.836, -9.343], [-4.287, 6.577, -9.295], [0.175, 2.181, -9.288], [-0.033, 10.938, -9.179], [-0.004, 6.536, -9.15], [-4.363, 4.381, -7.672], [-4.36, 8.709, -7.701], [-0.001, -0.04, -7.75], [-0.002, 4.377, -7.652], [0.017, 8.738, -7.657], [-6.537, 4.358, -6.152], [2.179, 4.358, -6.152], [2.179, 8.716, -6.152], [-2.179, 4.358, -6.152], [-2.179, 8.716, -6.152], [-2.179, 10.896, -4.608], [-6.537, 6.537, -4.608], [2.179, 6.537, -4.608], [-2.179, 2.179, -4.608], [-2.179, 6.537, -4.608], [-4.358, 2.179, -3.064], [-4.358, 6.537, -3.064], [-4.358, 10.896, -3.064], [0.0, 2.179, -3.064], [0.0, 6.537, -3.064], [-4.358, 4.358, -1.532], [-4.358, 8.716, -1.532], [0.0, 0.0, -1.532], [0.0, 4.358, -1.532], [0.0, 8.716, -1.532], [-6.537, 4.358, 0.0], [2.179, 4.358, 0.0], [2.179, 8.716, 0.0], [-2.179, 4.358, 0.0], [-2.179, 8.716, 0.0], [-2.179, 10.896, 1.544], [-6.537, 6.537, 1.544], [2.179, 6.537, 1.544], [-2.179, 2.179, 1.544], [-2.179, 6.537, 1.544], [-4.358, 2.179, 3.088], [-4.358, 6.537, 3.088], [-4.358, 10.896, 3.088], [0.0, 2.179, 3.088], [0.0, 6.537, 3.088], [-4.358, 4.358, 4.62], [-4.358, 8.716, 4.62], [0.0, 0.0, 4.62], [0.0, 4.358, 4.62], [0.0, 8.716, 4.62], [-6.537, 4.358, 6.152], [2.179, 4.358, 6.152], [2.179, 8.716, 6.152], [-2.179, 4.358, 6.152], [-2.179, 8.716, 6.152], [-2.165, 10.906, 7.7], [-6.545, 6.518, 7.714], [2.175, 6.552, 7.698], [-2.184, 2.171, 7.731], [-2.199, 6.534, 7.657], [-0.048, 6.622, 9.186], [-4.329, 6.415, 9.224], [-4.347, 10.902, 9.227], [0.004, 2.183, 9.294], [-0.015, 10.864, 9.303], [-4.297, 8.635, 10.618], [-0.031, 4.477, 10.69], [-4.352, 13.048, 10.85], [-0.079, 8.697, 10.878], [-4.306, 4.289, 10.895], [-6.469, 8.826, 12.04], [-2.346, 8.66, 12.388], [2.111, 8.656, 12.378], [-6.515, 4.465, 12.442], [-2.002, 4.258, 12.438], [-7.051, 6.851, 13.654], [-2.824, 6.452, 13.778], [-5.574, 10.633, 13.796], [-2.605, 1.37, 14.643], [-0.708, 3.013, 14.62], [-3.297, 9.764, 14.712], [-0.284, 5.554, 14.794], [-6.27, 3.188, 14.804], [1.234, 7.516, 14.844], [-5.041, 5.674, 14.849], [-4.804, 7.939, 15.002], [-0.561, 9.882, 15.933], [-4.807, 11.967, 16.077], [-2.52, 5.46, 16.205], [-7.073, 7.583, 16.164], [-0.251, 1.415, 16.271], [-2.415, 8.217, 16.425], [1.988, 6.091, 16.522], [-4.441, 3.926, 16.437], [-6.837, 4.687, 16.977], [1.616, 8.731, 16.99], [-2.736, 10.775, 16.989], [-2.475, 2.588, 16.986], [-0.557, 4.219, 17.037], [-4.706, 9.054, 17.103], [-5.015, 6.558, 17.142], [-0.375, 7.056, 17.176], [-2.94, 7.161, 18.519], [1.422, 4.952, 18.474], [-5.052, 2.798, 18.452], [-0.692, 0.585, 18.455], [-3.131, 4.509, 18.472], [-7.524, 6.638, 18.484], [-0.965, 9.036, 18.378], [-5.305, 11.05, 18.483], [-0.76, 5.91, 19.254], [-5.11, 8.079, 19.298], [-2.915, 1.582, 19.198], [-7.266, 3.778, 19.245], [-5.318, 5.579, 19.292], [-0.933, 3.421, 19.297], [-3.1, 10.015, 19.274], [1.286, 7.829, 19.284], [-2.719, 5.342, 20.738], [-7.08, 7.514, 20.741], [-0.543, 9.696, 20.703], [-4.892, 11.858, 20.727], [-4.583, 3.662, 20.749], [-0.217, 1.474, 20.713], [-2.41, 8.054, 20.785], [1.92, 5.869, 20.747], [-4.833, 6.547, 21.471], [-0.49, 4.358, 21.504], [-2.65, 10.898, 21.5], [1.65, 8.698, 21.505], [-2.49, 2.487, 21.489], [-6.835, 4.674, 21.516], [-0.293, 6.831, 21.514], [-4.657, 9.023, 21.483], [-2.871, 7.126, 23.003], [1.472, 4.976, 22.998], [-5.035, 2.789, 22.992], [-0.706, 0.622, 22.94], [-3.184, 4.446, 23.003], [-7.579, 6.658, 22.995], [-0.971, 8.815, 22.971], [-5.377, 10.948, 22.993], [-0.775, 5.965, 23.806], [-5.092, 8.327, 23.733], [-3.002, 1.522, 23.626], [-7.355, 3.681, 23.614], [-5.266, 5.631, 23.714], [-0.97, 3.486, 23.749], [-3.098, 9.972, 23.702], [1.247, 7.802, 23.764]]}}], "notes_on_the_results": {"notes": ["the search could add or remove atoms at the chemical potentials given, as if from a reservoir, and the interface energy includes what that gained; had the two crystals been their only source, with pure elements left over or the alloy's proportions shifted, the same cells would give 0.88 J/m², or less if those elements reacted in turn", "along (001) this ordered alloy is a stack of pure planes, and the search tried only three of each face's four endings, so which parent compound's layer meets the contact, and a surplus of up to a plane, may come from that limit or from only a slight preference"]}, "run_times": ["structure search with the learned potential PET-MAD, 3 runs (86 to 187 atoms): 525 to 1,437 s each on 16 vCPUs (AMD EPYC).", "r²SCAN relaxation in our DFT code, 2 runs (186 to 187 atoms): 281 to 285 s each on 16 vCPUs (AMD EPYC).", "r²SCAN single point in our DFT code (186 atoms): 755 s on 60 vCPUs (AMD EPYC).", "r²SCAN single point in our DFT code (187 atoms): 268 s on 60 vCPUs (AMD EPYC)."]}